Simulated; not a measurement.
{"formula": "Li2NpMo2O10", "space_group": "P-1", "property": "band gap", "method": {"name": "HSE06, without phonons or spin–orbit coupling", "program": "dft", "known_error": "We have no test on such magnets, and in our tests on four magnetic dioxides of actinides HSE06 missed the measured gap by 0.3 eV on average."}, "notes": ["Spin–orbit coupling, which is left out, splits a partly filled f shell, and may change this gap markedly.", "Coordinates of k are in the reciprocal axes of the conventional cell.", "The remaining notes are on the crystal's structure and ground state.", "A partly filled 5f shell has several states in r²SCAN, and a calculation can end in one that is up to 0.1 eV per atom above the lowest, with another gap and another ranking of the magnetic orders.", "The ground state's moments on neptunium are the spins alone, without the orbital moments that spin–orbit coupling brings. The real moments on neptunium, and their order, may be quite different, or they may vanish.", "r²SCAN puts the filled 5f levels of neptunium too high and the empty ones too low, so the real gap may be much wider than r²SCAN's, as it was by 1.5 to 2 eV in our tests of three dioxides.", "r²SCAN can choose the wrong magnetic order, or give one to a crystal that really has none."], "caution": "The crystal's structure or ground state is in some doubt; see the notes after the results.", "values": {"band_gap_eV": 3.85, "gap_type": "direct", "valence_top_at": "zone-boundary point k = (0, 0, 0.5)", "conduction_bottom_at": "zone-boundary point k = (0, 0, 0.5)", "least_direct_gap_eV": 3.85, "band_gap_with_spin_orbit_eV": null, "sizes_of_the_largest_moments_within_atomic_spheres_μB": {"Np": 0.81}}, "structure": {"cell": {"a": 5.374, "b": 5.77, "c": 8.221, "alpha": 107.88, "beta": 100.66, "gamma": 104.46}, "sites": [["Li", "2i", 0.475, 0.2144, 0.4269], ["Np", "1a", 0, 0, 0], ["Mo", "2i", 0.0813, 0.3454, 0.6961], ["O", "2i", 0.0194, 0.6243, 0.8246], ["O", "2i", 0.2109, 0.2056, 0.8457], ["O", "2i", 0.2212, 0.875, 0.4559], ["O", "2i", 0.3058, 0.4352, 0.5803], ["O", "2i", 0.307, 0.0564, 0.1567]], "relaxed_in": "r²SCAN", "starting_structure": "a guess, made by putting other elements into another crystal's structure, and relaxing or resizing it with learned potentials"}, "ground_state": {"method": "r²SCAN", "program": "dft", "energy_above_hull_meV_per_atom": 0, "band_gap_eV": 1.44, "band_gap_with_spin_orbit_eV": 1.11, "magnetic_order": "ferromagnetic", "kind_of_order_is_decided_in_this_method": false}, "notes_on_the_results": {"notes": ["Both edges belong to the majority spin.", "HSE06 with spin–orbit coupling isn't set up here for magnets. The change that the coupling makes in r²SCAN would leave a gap of 3.52 eV, but what it does to this partly filled shell there needn't hold in HSE06.", "The remaining notes are on the crystal's structure and ground state.", "The magnetic order is undecided, since the lowest states are too close to rank with confidence.", "The gap depends on the order: in r²SCAN and on the same k-points, another state, with opposed spins and no net moment, has a gap that is 0.09 eV wider."]}, "run_times": {"this_property": ["HSE06 single point with band energies, 2 runs (15 atoms, 40 k-points, bands at 6 k-points, spin-polarised): 3.6 to 7.1 min each on 16 vCPUs.", "PBEsol+U single point, 2 runs (15 atoms, 18 k-points, spin-polarised): 12 to 20 s each on 4 vCPUs (Intel Xeon).", "PBEsol+U search for the lowest filling of the orbitals (15 atoms, 18 k-points, spin-polarised, light settings): 54 s on 4 vCPUs (Intel Xeon).", "Together these used 3.0 vCPU-hours."]}}